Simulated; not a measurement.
{"formula": "FeRhF", "space_group": "P2/m", "property": "band gap", "method": {"name": "HSE06, without phonons or spin–orbit coupling", "program": "dft", "known_error": "In our tests HSE06 left no gap in two magnets that are measured to have one of about 1 eV or more."}, "notes": ["The calculation keeps the crystal's symmetry, so it could miss a gap that needs orbitals or charges to order, or atoms to pair.", "Spin–orbit coupling, which is left out, can open a gap in a partly filled 4d or 5d shell.", "The remaining notes are on the crystal's structure and ground state.", "Without a U, r²SCAN can turn an insulating oxide or halide with moments into a metal.", "r²SCAN can give a metal moments that are too large, or that the real one lacks, and can choose the wrong order."], "caution": "The crystal's structure or ground state is in some doubt; see the notes after the results.", "values": {"band_gap_eV": 0.0}, "structure": {"cell": {"a": 4.475, "b": 2.858, "c": 5.813, "beta": 96.24}, "sites": [["Fe", "2m", 0.2605, 0, 0.7337], ["Rh", "2n", 0.2316, 0.5, 0.3771], ["F", "1a", 0, 0, 0], ["F", "1e", 0.5, 0.5, 0]], "relaxed_in": "r²SCAN", "starting_structure": "a calculated one from the Open Quantum Materials Database"}, "ground_state": {"method": "r²SCAN", "program": "dft", "energy_above_hull_meV_per_atom": 408, "band_gap_eV": 0.0, "magnetic_order": "antiferromagnetic"}, "notes_on_the_results": {"notes": ["The remaining notes are on the crystal's structure and ground state.", "The ground state leaves out spin–orbit coupling, which is strong on Rh, and can change or remove the moments, and with them the order and any gap."]}, "run_times": {"this_property": ["HSE06 single point with band energies, 2 runs (12 atoms, 120 k-points, bands at 11 k-points, spin-polarised): 79 to 89 s each on 16 vCPUs.", "PBEsol+U single point, 4 runs (12 atoms, 18 k-points, spin-polarised): 7 to 11 s each on 4 vCPUs (AMD EPYC), summing to 36 s.", "PBEsol+U search for the lowest filling of the orbitals (12 atoms, 18 k-points, spin-polarised, light settings): 79 s on 4 vCPUs (AMD EPYC).", "Together these used 52 vCPU-minutes."]}}